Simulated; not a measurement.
{"formula": "TiTa2Nb6", "space_group": "C2/m", "property": "electric field gradients and quadrupole couplings", "method": {"name": "r²SCAN", "program": "dft", "known_error": "In our tests on 74 crystals, 83 quadrupole couplings of various elements lay typically 10% from the measured ones, and within 25% four times in five, though small ones can be far off."}, "notes": ["The gradients are for atoms at rest. Vzz is the tensor's principal value of largest size. A coupling is the size of eQVzz/h, for the isotope's tabulated quadrupole moment Q (Stone, IAEA, INDC(NDS)-0833, 2021). A site's number counts its element's sites in the structure's order.", "Spin–orbit coupling is left out, which can move the gradients at and beside Ta. In our tests it moved some heavy elements' by next to nothing, and Bi's in Bi₂Se₃ by over half."], "caution": "Some of these results are doubtful; see the notes after them.", "structure": {"cell": {"a": 13.575, "b": 4.68, "c": 5.458, "beta": 111.57}, "sites": [["Ti", "2a", 0, 0, 0], ["Ta", "4i", 0.1118, 0, 0.5679], ["Nb", "4i", 0.2266, 0, 0.1243], ["Nb", "4i", 0.3373, 0, 0.6723], ["Nb", "4i", 0.4468, 0, 0.2243]], "relaxed_in": "r²SCAN", "starting_structure": "a calculated one from the Alexandria database"}, "values": {"sites": {"Ti": {"Vzz_1e21_V_per_m2": 0.67, "asymmetry": 0.91, "isotope": "49Ti", "quadrupole_coupling_size_MHz": 4.0, "highest_NQR_line_MHz": 0.781}, "Ta": {"Vzz_1e21_V_per_m2": 1.74, "asymmetry": 0.45, "isotope": "181Ta", "quadrupole_coupling_size_MHz": 133, "highest_NQR_line_MHz": 28.0}, "Nb1": {"Vzz_1e21_V_per_m2": -0.52, "asymmetry": 0.83, "Vzz_axis": "along b", "isotope": "93Nb", "quadrupole_coupling_size_MHz": 4.06, "highest_NQR_line_MHz": 0.637}, "Nb2": {"Vzz_1e21_V_per_m2": 1.77, "asymmetry": 0.01, "Vzz_axis": "at 57° to its shortest bond (to Nb)", "isotope": "93Nb", "quadrupole_coupling_size_MHz": 13.7, "highest_NQR_line_MHz": 2.29}, "Nb3": {"Vzz_1e21_V_per_m2": 1.23, "asymmetry": 0.16, "Vzz_axis": "towards a neighbouring Nb", "isotope": "93Nb", "quadrupole_coupling_size_MHz": 9.53, "highest_NQR_line_MHz": 1.58}}}, "ground_state": {"method": "r²SCAN", "program": "dft", "energy_above_hull_meV_per_atom": 14, "magnetic_order": "none"}, "notes_on_the_results": {"notes": ["At Nb1, a coarser mesh of k-points changes the gradient by 10%.", "At Nb3, a coarser mesh of k-points changes the gradient by 5%.", "By Löwdin's projections, Nb1's d orbitals hold 4.38 electrons, and dxy + dx²−y² − (dxz + dyz)/2 − dz² is +0.02, with z along the axis of Vzz; Nb2's d orbitals hold 4.44 electrons, and dxy + dx²−y² − (dxz + dyz)/2 − dz² is −0.03, with z along the axis of Vzz; Nb3's d orbitals hold 4.44 electrons, and dxy + dx²−y² − (dxz + dyz)/2 − dz² is −0.02, with z along the axis of Vzz. These counts move charge from anions to cations, so they compare only between sites with like neighbours, and to about 0.03 electron. A positive imbalance makes Vzz more positive, but uneven p orbitals, which aren't counted, often outweigh it.", "At Ti and Ta, a coarser mesh of k-points may change the gradient by up to a quarter, or by 0.04 × 10²¹ V/m² where it is small.", "Where the asymmetry is near 1, Vzz's sign and axis say little."]}, "run_times": {"this_property": ["r²SCAN single point with electric field gradients, 2 runs (9 atoms): 16 s (1,176 k-points) and 34 s (2,700 k-points) on 16 vCPUs (AMD EPYC).", "r²SCAN single point (9 atoms, 576 k-points): 14 s on 16 vCPUs (AMD EPYC).", "Together these used 17 vCPU-minutes."]}}